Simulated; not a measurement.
{"formula": "Y8Sb3Te4S", "space_group": "R-3m", "property": "orbital make-up of the electronic states", "method": {"name": "r²SCAN+rVV10, with Löwdin's projections of the states", "program": "our DFT code", "known_error": "In our tests on 61 crystals, our DFT code and VASP agreed within 0.05 eV on a centre and 1 point on a share nine times in ten, but another choice of orbitals often changes a share by 10 to 60% of itself, and typically moves a centre by 0.1 eV, or by 0.3 for an early metal's d and 0.7 for a metal's p."}, "notes": ["Our DFT code projects the states on free atoms' orbitals, made orthogonal by Löwdin's method, and our own script averages over energy, so counts and shares are approximate.", "A shell's centre is the mean energy of the middle 80% of its filled states, over all its element's atoms, and its marks are the means around their 10% and 90% points. Its count includes its share of the bonds, so a formally empty shell has one too.", "Energies are from the Fermi level, and states are counted down to −17 eV. A shell may have gaps between its marks, so its centre is a mean and needn't be a level. Weight in a distant band can pull a mark far out, and the centre too.", "Densities of states are of both spins, and are converged to about 5%, except beside narrow peaks and in dips. Those at the Fermi level are averaged over about 0.1 eV, so beside a steep edge they take in its tail.", "The rest of the states lies in shells that aren't named, such as most elements' outer s, or in no orbital, as between the atoms. Most metals' empty p shells aren't projected on, so their neighbours' counts and shares take in part of that weight.", "The d shell of Y is wide enough to take in part of the neighbours' states, so its weight in the filled states and at the Fermi level can be too high.", "These states are calculated without spin–orbit coupling, which would split Sb 5p and Te 5p."], "structure": {"cell": {"a": 8.574, "c": 21.308}, "sites": [["Y", "6c", 0, 0, 0.2461], ["Y", "18h", 0.1573, 0.8427, 0.5752], ["Sb", "9d", 0.5, 0, 0.5], ["Te", "3a", 0, 0, 0], ["Te", "9e", 0.5, 0, 0], ["S", "3b", 0, 0, 0.5]], "relaxed_in": "r²SCAN+rVV10", "starting_structure": "a calculated one from the Alexandria database"}, "values": {"filled_shells": {"Y 4d": {"electrons_per_atom": 2.1, "centre_eV": -3.27, "lower_mark_eV": null, "upper_mark_eV": -0.3}, "Sb 5s": {"electrons_per_atom": 1.5, "centre_eV": -10.02, "lower_mark_eV": -10.3, "upper_mark_eV": -9.3}, "Sb 5p": {"electrons_per_atom": 3.9, "centre_eV": -3.08, "lower_mark_eV": -4.6, "upper_mark_eV": -2.1}, "Te 5s": {"electrons_per_atom": 1.6, "centre_eV": -12.57, "lower_mark_eV": -13.0, "upper_mark_eV": -11.8}, "Te 5p": {"electrons_per_atom": 4.6, "centre_eV": -4.2, "lower_mark_eV": -5.4, "upper_mark_eV": -2.7}, "S 3p": {"electrons_per_atom": 4.6, "centre_eV": -5.39, "lower_mark_eV": -5.9, "upper_mark_eV": -4.3}}, "states_at_the_fermi_level_per_eV_per_atom": 0.36, "mean_states_per_eV_per_atom_in_ranges_from_the_fermi_level": {"−1.5 to 0 eV": 0.21, "−0.3 to 0 eV": 0.44, "0 to 0.3 eV": 0.38, "0 to 1.5 eV": 0.62}, "shares_at_the_fermi_level_percent": {"Y 4d": 83, "Te 5p": 5, "Sb 5p": 4, "the rest": 7}, "states_at_the_fermi_level_per_eV_per_atom_of_its_element": {"Y 4d": 0.6, "Sb 5s": 0.004, "Sb 5p": 0.071, "Te 5s": 0.005, "Te 5p": 0.074, "S 3p": 0.028}}, "ground_state": {"method": "r²SCAN+rVV10", "program": "our DFT code", "energy_above_hull_meV_per_atom": 36, "magnetic_order": "none"}, "notes_on_the_results": {"notes": ["Part of Y 4d lies far down, among the s bands, which pull its lower mark down to −8.7 eV, so that isn't given as a value.", "Within 1.5 eV of the Fermi level the density of states, per eV and atom and averaged over about 0.1 eV, is highest (1.02) at the upper end of that range. Within 1.5 eV of the Fermi level it is lowest (0.022) at −1.40 eV."]}, "run_times": {"this_property": ["Our DFT code, r²SCAN+rVV10 single point with density of states (16 atoms, 5×5×5 k-mesh, 10×10×10 k-mesh for the density of states): 89 s on 16 vCPUs (Intel Xeon)."]}}